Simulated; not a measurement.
{"formula": "K3MnO4", "space_group": "I-42m", "property": "magnetic ground state among collinear orders", "method": {"name": "r²SCAN+U (U = 1.7 eV on Mn)", "program": "dft", "known_error": "On oxides and halides with a U in our tests, it told rightly whether a magnet has a net moment or is an antiferromagnet in 158 of 184, missed measured ordered moments by 0.3 μB on average, and gave an order to 10 of 11 that really have none. Its competing phases and elements may have used any of our builds. Put on one zero, their energies agreed within 0.13 meV per atom in nine of ten, but about one magnetic run in fifty ended in another state."}, "notes": ["The moments are spins alone, and a site's is that within a sphere whose radius is about 0.4 of its atom's shortest bond.", "A real form can lie above another if it is made at high pressure or temperature. DFT can also misrank two forms, as r²SCAN puts rutile above anatase, and hcp Co above bcc.", "In our tests on oxides, the gap in r²SCAN with a U missed measured ones by 0.5 eV on average, and was about as often too wide as too narrow."], "caution": "Some of these results are doubtful; see the notes after them.", "structure": {"cell": {"a": 6.497, "c": 6.925}, "sites": [["K", "2a", 0, 0, 0], ["K", "4d", 0, 0.5, 0.25], ["Mn", "2b", 0, 0, 0.5], ["O", "8i", 0.1516, 0.1516, 0.3599]], "relaxed_in": "r²SCAN+U (U = 1.7 eV on Mn)", "starting_structure": "a calculated one from the Materials Project"}, "values": {"magnetic_order": "antiferromagnetic", "kind_of_order_is_decided_in_this_method": true, "net_moment_μB_per_formula_unit": 0.0, "site_moments_μB": {"Mn": [1.57, -1.57]}, "list_of_orders": [{"order": "the ground state's order (spins opposed in all of the Mn–Mn pairs at 5.75 Å, none at 6.50 Å and none at 6.92 Å)", "energy_meV_per_magnetic_atom": -0.9}, {"order": "spins opposed in half of the Mn–Mn pairs at 5.75 Å, all at 6.50 Å and all at 6.92 Å", "energy_meV_per_magnetic_atom": -0.7}, {"order": "spins opposed in half of the Mn–Mn pairs at 5.75 Å, all at 6.50 Å and none at 6.92 Å", "energy_meV_per_magnetic_atom": -0.7}, {"order": "spins opposed in half of the Mn–Mn pairs at 5.75 Å, half at 6.50 Å and all at 6.92 Å", "energy_meV_per_magnetic_atom": -0.6}, {"order": "parallel spins", "energy_meV_per_magnetic_atom": 0}]}, "ground_state": {"method": "r²SCAN+U", "program": "dft", "energy_above_hull_meV_per_atom": 67}, "notes_on_the_results": {"notes": ["By their coarse meshes of k-points, the list's energies can be several meV off.", "The lowest orders that were compared lie within 1 meV per magnetic atom of each other, so in this method the crystal would order only below about 10 K, if at all, unless other pairs of spins couple more strongly.", "In a separate calculation of its elastic constants at 0 K, a strain lowered the structure's energy, so it came out mechanically unstable. These values are for it undistorted.", "The crystal lies 67 meV per atom above another structure of this formula, one built by analogy with a form of K₃CrO₄, in space group Pnma.", "Spins are opposed in all of the Mn–Mn pairs at 5.75 Å and in none at 6.50 Å. The spins form alternating (001) layers, 3.5 Å apart.", "This is the lowest state found from seven collinear starts. The list's distances and energies, per Mn, are from rougher runs with fewer k-points, on the structure relaxed from parallel spins. With the full k-points, and relaxed only where that promised a gain, this state lies 0.9 meV per Mn below parallel spins. Relaxing this order promised next to no gain, so its structure is the one to which the parallel start relaxed. The list leaves out further states, from −0.5 up.", "The electrons with a U may settle in several states, and this is the lowest that a search found in this cell."]}}